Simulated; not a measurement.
{"fragment": "Cu(acac)2", "formula": "CuC10H14O4", "covered_by": "CH3*, 7 in the cell, or 3.8 a nm²", "abbreviations": {"acac": "acetylacetonate, C5H7O2"}, "face": "θ-CuAl₂(001)", "about": "Part of a network of reactions for the thermal atomic layer deposition of CuAl2 on itself. The slab was cut from the crystal at rev-vdW-DF2's lattice (a = 6.044, c = 4.870 Å), and is 7.1 Å thick, with its lowest 55% of atoms held and Al outermost. In rev-vdW-DF2 it had the lowest surface energy of 29 endings of 9 low-index faces that aren't polar, each in its smallest cell, at chemical potentials midway between those of the film's equilibria with its two neighbouring solids. In rev-vdW-DF2's tests of this slab with Cl, CO and an adatom, a finer k-mesh than the energies' moved an energy of adsorption by up to 0.07 eV (5.8%), a wider cell (where the site was the same) by 0.02 eV (1.8%), and more held layers by 0.10 eV (8.0%), where the percentages are of those energies' mean size. The film is taken to be this form of the crystal, though it may grow in another, or be amorphous.", "method": "Plane-wave PAW DFT in our DFT code. rev-vdW-DF2 made the structures and vibrations, from starts that learned potentials proposed, and r²SCAN+rVV10, optB88-vdW and RPBE are single points on those structures. optB88-vdW is close kin to rev-vdW-DF2, so their agreement shows little. RPBE has no dispersion, so it binds large fragments too weakly, to the slab and to each other. A star marks what is adsorbed. Energies are electronic, with no zero-point energy unless they say so. PET-MAD ran with D3 dispersion. The slab is Al80Cu30, with its lowest 60 atoms held, in a cell of 1.83 nm² by 25 Å, with a dipole correction. Its k-mesh is 2×2 shifted for structures and 3×3 for energies, which are extrapolated from a Gaussian smearing of 0.2 eV. Each energy had a search for lower electronic states. rev-vdW-DF2's also tested for a magnet, and the other methods have spin only where it found one. In a bond or a structure the slab's atoms are marked (s) and the layer's (l), and z is from the slab's highest atom under the layer alone. Atoms count as bonded within 1.22 times the sum of their covalent radii plus 0.1 Å, and hollows of different stacking aren't told apart. Wavenumbers are with the slab held still, so by the reduced mass the stretch of a bond to one of its atoms is too low, by up to about half where that atom is much the lighter. The layer is held still too, so the stretch of a heavy atom's bond to one of its light atoms can be several times too low. The layer's copies are spectators, and whatever the equation names is added to them. Every structure has that same count, which stay whole on the slab but are arranged anew, and its energy is taken against the layer alone, as its own search arranged it, which needn't be the lowest way. What is added can squeeze the spectators into the rest of a small cell, which can cost more than on a wide face at this coverage. Only a metal atom that is added, bare or in a complex, may bond to spectators, and not if one of its ligands is their like. Any other bond to one counts as another species, and so as another step. Whether such a layer would form, or last at a process's temperature, isn't tested here.", "the_layer_alone_in_rev-vdW-DF2": {"copies_by_their_bonds": {"C to 1 Al": 7}, "it_rebuilds_the_face": "It moves atoms of the slab by up to about 0.9 Å."}, "known_errors": ["Against 9 binding energies of H, O and small molecules on Ru, Rh and Ir, derived from measurements, the mean absolute error was 0.33 eV (29% of the mean size) in rev-vdW-DF2, 0.49 (43%) in r²SCAN+rVV10, 0.33 (29%) in optB88-vdW and 0.29 (25%) in RPBE. In rev-vdW-DF2, all of them were too strong. RPBE's error is mostly that of NH₃ and two alkanes, which it binds too weakly or not at all. In rev-vdW-DF2, 7 differences between them of over 0.2 eV (0.61 on average) were 25% off, and 100% had the right sign. So rev-vdW-DF2 missed our pass mark (0.2 eV and 25%, with differences under 50% off and 85% right in sign). Trends between faces are barely tested. No measured case had a halogen, a precursor or a large ligand, or was on Mo or a compound.", "In all 26 whole reactions that were checked against tabulated enthalpies (of metal halides, carbonyls and RuO₄), all four methods put the way from the gaseous precursor to the film too far uphill, by a mean 1.6 to 1.9 eV a molecule (47% to 57% of the mean size). Their spread doesn't show this error, and how it's shared among the steps is unknown.", "That check is of clean faces. Among spectators only two values were checked, water's binding among O on Ru and CO's barrier to burning among O on Rh (with 0.44 of a layer, against the measured 0.5), and the mean absolute error was 0.18 eV (20% of the mean size) in rev-vdW-DF2, 0.33 (37%) in r²SCAN+rVV10, 0.18 (21%) in optB88-vdW and 0.27 (30%) in RPBE. These are too few for a pass.", "A lower arrangement may exist. A fragment that is no step's reactant has seldom had such a start.", "Of 161 random states and tops on covered faces, a search twice as long from another seed found one lower by over 0.1 eV for 29 (18%), by 1.12 eV at most, and only a higher one for 25. It found one for 1 of the 2 that had none.", "In 14 random cases with no spin in the narrower cells, VASP's r²SCAN+rVV10 gave the saddles' heights over their two ends within 0.008 eV of this program's on average (1.0% of their mean size), and 0.04 eV at worst."], "search": "The learned potential PET-MAD relaxed 56 starts, and then 32 changes to the lowest. The starts brought the free molecule down onto the layer or into a hole in it, or took its poses from the clean face, so a lower form may lie behind a barrier. One more had DFT's state on the clean face, held while the spectators settled. Some were set aside, as it broke up (8 starts). Another learned potential relaxed the lowest again. DFT relaxed 6 of the proposed structures. The given state is from one that was taken from the path of a step.", "reaction": "Cu(acac)2(g) → Cu(acac)2*", "its_energy_eV": {"covered": {"rev-vdW-DF2": -4.49, "r²SCAN+rVV10": -4.88, "optB88-vdW": -4.83, "RPBE": -1.16, "range": "3.72 eV, 97% of their mean size (0.39 eV without RPBE)", "signs": "agree"}, "clean": {"rev-vdW-DF2": -4.62, "r²SCAN+rVV10": -4.73, "optB88-vdW": -4.96, "RPBE": -2.21}}, "rise_from_the_clean_face_eV": {"rev-vdW-DF2": 0.13, "r²SCAN+rVV10": -0.15, "optB88-vdW": 0.12, "RPBE": 1.05, "range": "1.20 eV, 331% of their mean size (0.28 eV without RPBE)", "signs": "differ"}, "entrance": "PET-MAD pressed the molecule through the layer onto the slab and lifted it off in several ways, and DFT relaxed only the highest point of the lowest one or two, with the height of its centre held and springs that keep its bonds from stretching far, which can raise it. A point whose layer then moved by over 0.8 Å is passed over, so the easiest way in may be lower. It lay 3.6 Å from the slab, and at -0.45 eV against the free molecule in rev-vdW-DF2. So no clear barrier over the gas was seen, but the potential may hide one further in. The layer moved by up to 0.4 Å in that relaxation, so a point further in may lie higher.", "in_rev-vdW-DF2": {"bonded": "Cu to 4 Al and 1 Cu; C to 1 Al; O to 2 Al; O to 1 Al (×3)", "bonded_on_the_clean_face": "Cu to 4 Al and 1 Cu; O to 1 Al (×3); C to 1 Al; O to 2 Al", "bonds_to_the_slab_Å": {"Cu1–Cu(s)": [2.41], "Cu1–Al(s)": [2.48, 2.62, 2.63, 2.81], "C6–Al(s)": [2.11], "O7–Al(s)": [1.83, 1.91], "O15–Al(s)": [1.83], "O21–Al(s)": [1.86], "O29–Al(s)": [1.91]}, "own_bonds_Å": {"C2–C6": 1.52, "C6–O7": 1.52, "C6–C8": 1.49, "C8–C10": 1.35, "C10–C11": 1.49, "Cu1–O15": 2.09, "C10–O15": 1.37, "C16–C20": 1.49, "C20–O21": 1.31, "C20–C22": 1.4, "C22–C24": 1.39, "C24–C25": 1.49, "Cu1–O29": 2.15, "C24–O29": 1.32}, "bader_charge_e": "not given, as its basins were doubtful", "work_function_eV": {"the_layer_alone": 4.44, "with_it": 3.69}, "to_the_nearest_spectators_Å": ["H27–H(l) 2.12", "H14–H(l) 2.17", "H3–H(l) 2.32"], "structure_Å": "Cu1 0.00 0.00 0.97; C2 -4.46 -2.46 2.31; H3 -4.74 -3.26 3.02; H4 -5.33 -2.27 1.67; H5 -4.24 -1.55 2.90; C6 -3.23 -2.88 1.52; O7 -2.85 -1.67 0.68; C8 -2.14 -3.18 2.48; H9 -2.44 -3.81 3.32; C10 -0.87 -2.73 2.48; C11 0.14 -3.00 3.55; H12 -0.30 -3.56 4.38; H13 0.54 -2.05 3.93; H14 0.99 -3.57 3.15; O15 -0.37 -2.01 1.42; C16 4.34 -1.06 2.81; H17 4.84 -1.45 1.90; H18 4.07 -1.94 3.42; H19 5.04 -0.43 3.37; C20 3.11 -0.32 2.42; O21 2.26 -0.91 1.61; C22 2.82 0.90 3.05; H23 3.45 1.17 3.90; C24 1.78 1.79 2.74; C25 1.41 2.90 3.66; H26 0.32 2.89 3.82; H27 1.65 3.87 3.19; H28 1.92 2.83 4.62; O29 1.10 1.73 1.61; Cu(s) 0.22 -0.27 -1.42; Al(s) -1.59 1.23 -0.49; Al(s) 1.61 1.68 -0.23; Al(s) -1.19 -2.03 -0.22; Al(s) 2.10 -1.51 -0.14; Al(s) -3.48 -4.19 -0.11; Al(s) -4.07 -1.06 -0.53; H(l) 0.88 5.57 2.19; H(l) 2.96 -3.74 2.26; H(l) -6.77 -4.08 2.24"}, "doubts": ["Some of these results are doubtful; see the notes after them."], "notes_on_the_results": {"doubts": ["Cu(acac)2*, with the layer, moves an atom of the slab by about 0.82 Å, so it doesn't simply lie on the face as that was cut.", "In rev-vdW-DF2 1 of 6 starts of Cu(acac)2* didn't stay as they were. The lowest of those became Cu(acac)* + acac*, 0.06 eV below the given state, which may be short-lived.", "On PET-MAD 8 of 56 starts of Cu(acac)2* broke up, so it may split where it reaches the slab, as most of those starts put it in a ready hole in the layer. Its state is only the lowest that stayed whole.", "Cu(acac)2* on the clean face moves an atom of the slab by 0.89 Å, so it doesn't simply lie on the face as that was cut.", "On PET-MAD 29 of 64 starts of Cu(acac)2* on the clean face broke up, so it may split as it lands. Its state is only the lowest that stayed whole."]}, "run_times": ["a search for a fragment's layers with the learned potential PET-MAD (210 atoms): 7,570 s on 16 vCPUs (AMD EPYC).", "anneals by molecular dynamics, and relaxations with a learned potential, and not DFT (138 atoms): 51 s on one shared H100.", "relaxations with a learned potential, and not DFT, 2 runs (138 to 167 atoms): 1 to 2 s each on one shared H100.", "rev-vdW-DF2 relaxation of a slab in our DFT code, 11 runs (138 to 167 atoms): 138 to 702 s each on 16 vCPUs (AMD EPYC, Intel Xeon).", "rev-vdW-DF2 single point on a slab in our DFT code, with a search for lower electronic states, 6 runs (138 to 167 atoms): 48 to 468 s each on 16 vCPUs (AMD EPYC, Intel Xeon).", "a search for a fragment's poses with the learned potential PET-MAD (139 atoms): 1,261 s on 16 vCPUs (AMD EPYC).", "a search for a fragment's poses among spectators with the learned potential PET-MAD (167 atoms): 4,287 s on 16 vCPUs (Intel Xeon).", "a search for spectators' places around a held fragment with the learned potential PET-MAD (167 atoms): 685 s on 16 vCPUs (AMD EPYC).", "r²SCAN+rVV10 single point on a slab in our DFT code, with a search for lower electronic states, 3 runs (138 to 167 atoms): 249 to 926 s each on 16 vCPUs (AMD EPYC, Intel Xeon).", "optB88-vdW single point on a slab in our DFT code, with a search for lower electronic states, 3 runs (138 to 167 atoms): 90 to 278 s each on 16 vCPUs (AMD EPYC, Intel Xeon).", "RPBE single point on a slab in our DFT code, with a search for lower electronic states, 3 runs (138 to 167 atoms): 60 to 94 s each on 16 vCPUs (AMD EPYC).", "rev-vdW-DF2 force constants of an adsorbate by finite differences in our DFT code, 5 runs (167 atoms): 864 to 2,443 s each on 16 vCPUs (AMD EPYC, Intel Xeon).", "rev-vdW-DF2 relaxation with a molecule's height held in our DFT code, with the learned potential PET-MAD choosing the steps (167 atoms): 524 s on 16 vCPUs (Intel Xeon).", "rev-vdW-DF2 single point on a slab in our DFT code, with a search for lower electronic states (167 atoms): 303 s on 32 vCPUs (Intel Xeon).", "r²SCAN+rVV10 single point on a slab in our DFT code, with a search for lower electronic states (167 atoms): 489 s on 32 vCPUs (Intel Xeon).", "optB88-vdW single point on a slab in our DFT code, with a search for lower electronic states (167 atoms): 348 s on 32 vCPUs (Intel Xeon).", "RPBE single point on a slab in our DFT code, with a search for lower electronic states (167 atoms): 175 s on 32 vCPUs (Intel Xeon)."]}